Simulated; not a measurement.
{"material": "amorphous Hf₈₄Lu₁₆ oxynitride with 50% N", "nominal_atomic_percent": {"Hf": 33.12, "Lu": 6.31, "N": 30.28, "O": 30.28}, "how_its_cells_were_made": "The learned potential PET-MAD-S 1.6 cooled 6 melts of about 100 atoms (starting temperature 4400 to 4500 K) at 97 to 300 K/ps, with its pressure corrected to DFT's, to 45% of their starting temperature, and then to 300 K in a few ps. VASP, in r²SCAN+rVV10 without spin, then relaxed each glass's atoms and volume at 0 K. Springs kept the hot anions from pairing. So fast a quench leaves more disorder than a real glass has, and the composition may really crystallise or unmix.", "cell": "Number 4 of 6. One cell's values scatter about the glass's.", "atoms_in_the_cell": {"Hf": 33, "Lu": 7, "N": 31, "O": 30}, "structure": {"method": "A learned potential's quench, last relaxed in r²SCAN+rVV10 by our DFT code.", "cubic_cell_side_angstrom": 10.923, "positions_angstrom": {"Hf": [[8.21, 4.26, 9.39], [2.21, 9.8, 5.79], [3.01, 10.13, 8.84], [9.98, 9.0, 5.0], [10.92, 1.56, 4.72], [10.74, 10.46, 7.85], [0.27, 4.06, 6.78], [3.65, 5.89, 2.87], [8.66, 6.68, 6.75], [8.3, 1.95, 7.33], [1.56, 3.16, 1.58], [2.99, 2.09, 7.52], [5.72, 4.3, 6.24], [0.39, 7.43, 8.35], [4.95, 9.23, 3.26], [0.32, 2.51, 9.52], [8.68, 3.94, 4.6], [6.84, 6.65, 4.03], [0.4, 5.93, 3.92], [0.95, 0.06, 0.26], [9.19, 8.89, 2.0], [7.5, 6.1, 1.01], [8.47, 8.17, 9.62], [2.93, 7.59, 0.07], [5.43, 1.33, 5.42], [4.7, 4.27, 0.12], [5.82, 1.51, 9.34], [4.28, 1.19, 1.42], [1.47, 8.64, 2.9], [2.04, 5.11, 9.31], [9.35, 3.12, 1.57], [8.72, 0.38, 10.24], [5.99, 3.49, 2.84]], "Lu": [[5.75, 9.44, 0.01], [10.79, 5.95, 0.68], [2.84, 6.57, 6.06], [5.44, 6.74, 8.9], [7.03, 9.88, 7.05], [3.01, 3.15, 4.31], [7.52, 0.6, 3.04]], "N": [[9.76, 2.73, 5.98], [4.23, 2.88, 6.11], [3.75, 5.85, 10.1], [1.19, 6.88, 10.1], [3.58, 0.07, 6.96], [7.2, 10.18, 9.41], [4.75, 1.84, 3.4], [7.77, 2.21, 9.56], [10.03, 9.63, 9.6], [2.01, 6.91, 1.99], [2.38, 5.28, 4.42], [5.45, 2.47, 0.51], [10.37, 1.65, 0.43], [10.81, 4.47, 2.54], [6.4, 1.07, 7.3], [1.64, 3.39, 8.24], [9.31, 6.47, 8.7], [7.77, 5.1, 2.99], [1.33, 5.92, 7.44], [1.65, 9.04, 7.7], [8.87, 4.7, 0.35], [0.97, 4.11, 10.77], [1.52, 8.01, 4.93], [6.9, 2.76, 4.88], [10.06, 5.46, 5.5], [9.11, 7.46, 0.58], [10.42, 7.79, 3.33], [0.41, 10.64, 5.59], [2.3, 1.35, 0.94], [1.45, 0.66, 9.05], [3.41, 4.0, 1.96]], "O": [[7.2, 7.97, 2.53], [1.33, 2.12, 3.37], [9.85, 1.21, 8.55], [6.07, 10.34, 4.69], [9.39, 2.16, 3.48], [1.49, 2.55, 5.85], [8.85, 10.8, 6.71], [8.07, 7.97, 5.2], [6.43, 5.07, 10.1], [4.71, 5.89, 7.02], [4.85, 7.38, 4.11], [5.64, 10.58, 1.9], [9.94, 3.73, 8.41], [4.51, 0.17, 10.23], [3.09, 9.82, 3.71], [5.17, 4.86, 4.24], [8.24, 10.54, 1.18], [6.69, 7.55, 10.56], [9.96, 8.38, 6.96], [7.23, 3.9, 7.56], [4.33, 2.84, 8.93], [4.28, 8.48, 9.45], [2.25, 9.48, 10.77], [5.52, 5.41, 1.66], [9.05, 10.21, 3.75], [7.37, 5.49, 5.65], [7.12, 7.76, 7.8], [4.36, 8.26, 1.52], [7.49, 2.44, 1.96], [0.22, 9.79, 1.77]]}}, "density": {"method": "The volume that VASP's r²SCAN+rVV10 gave after the learned potential's quench.", "known_error": "It was 4% from the measured density (root mean square) in 45 oxide glasses and dense films.", "g_per_cm3": 10.2}, "thermal_conductivity": {"method": "Calculated by the harmonic theory of Allen and Feldman, in r²SCAN+rVV10 without spin, by our plane-wave PAW DFT code. That relaxed the cell's atoms again at its volume, to 0.003 eV/Å, and found its force constants by perturbation theory, at 500 eV and Γ. They were interpolated to 4×4×4 wavevectors, with the long-ranged forces of the Born charges. A mode's diffusivity sums its couplings to the others by the heat flux, and we gave that sum's delta function a Gaussian's standard deviation of 1.1 meV, which is four spacings of the lower half of the modes. The modes have Bose–Einstein statistics, and the structure is frozen at every temperature. Anharmonicity, the long free paths of sound waves, any electrons' heat and a film's interfaces are left out.", "known_error": "It usually reads low, and it failed its check on films. For about 55 bulk oxide glasses at room temperature, it gave a median 0.8 of the measured value, and 0.65 to 1.1 for eight in ten. About a quarter of those were measured as diffusivities, which we multiplied by our own heat capacities. For 19 oxide and nitride films the median was 0.8 too, but that range was 0.5 to 1.6, and it predicted the changes between one laboratory's films no better than assuming none. In–Zn and In–Ga–Zn oxides read 0.45 to 0.75, and no oxide of Hf or Zr could be checked. Other temperatures are nearly unchecked, and the cold values can be much lower still, as Si₃N₄'s was at 100 K.", "at_300_k_w_per_m_k": 0.809, "along_x_y_and_z_at_300_k_w_per_m_k": [0.793, 0.807, 0.826], "by_temperature_w_per_m_k": {"100 K": 0.427, "150 K": 0.566, "200 K": 0.673, "250 K": 0.752, "300 K": 0.809, "400 K": 0.88, "500 K": 0.92, "600 K": 0.944}}, "dielectric_response": {"method": "Perturbation theory in r²SCAN+rVV10 by our DFT code, on a shifted 2×2×2 mesh, with the ions' part from the harmonic modes at Γ. One soft mode can dominate that part in a cell.", "known_error": "These weren't themselves checked against measurements. In 356 oxide cells both constants were a median 2% above those of a method in VASP, whose static constant erred by about 25% against measured oxides. That one was 1.6 to 1.8 times too high for five of nine films with much La or Zr, and only 0.4 to 0.6 of the four highest measured constants, those of Nb₂O₅, SrTa₂O₆, LaLuO₃ and a bismuth borate.", "electronic_dielectric_constant": 6.03, "static_dielectric_constant": 32.3, "mean_born_charges_e": {"Hf": 4.83, "Lu": 3.77, "N": -3.33, "O": -2.75}}, "notes_on_the_results": {"remarks": ["1 of the 6 melts showed Bragg peaks at first, and ended amorphous only when cooled again, faster."]}, "run_times": ["r²SCAN+rVV10 relaxation, perturbation theory with a field and Allen–Feldman sums in our DFT code (101 atoms): 1,055 s on 16 vCPUs (AMD EPYC)."]}